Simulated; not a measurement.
{"material": "BeO with Zn on 4.17% of the cation sites, stress-free", "series": ["BeO with n Zn on cation sites, in a cell of 48 formula units, stress-free: the number n changes"], "method": "Plane-wave PAW DFT in our DFT code, with static nuclei, in a neutral periodic cell of 48 formula units, Be46Zn2O48. Structures were searched with the learned potential PET-MAD, which also proposed the steps, and relaxed on r²SCAN+rVV10's forces at the k-point (¼, ¼, ¼). Values in r²SCAN, PBEsol and LDA are each relaxed again in that functional, on its own lattice, and HSE06's are single points on the r²SCAN+rVV10 structures. Energies, gaps and charges are taken on four k-points that include Γ, after a search for lower electronic states, which also tries spin in the main method, and in the others if the gap is narrow. A gap is between the last filled and the first empty level there, a defect's included. The smooth cutoff is centred at 570 eV, or 510 eV in HSE06. The cell's size and c/a are free, and it keeps its hexagonal or cubic shape. The cations are in one fixed quasi-random arrangement. Coordinations are Hoppe's effective ones, with their weighted bond lengths. The layered structure is the wurtzite's own cell, relaxed with each column's mean buckling held at zero, so it needn't be a minimum. Rock salt and zinc blende have a quasi-random arrangement of their own. Two cells' levels are lined up by the mean electrostatic potential at their O atoms. There is no vibrational, surface or interface energy.", "known_errors": ["The checks against measurements give mean differences, for r²SCAN+rVV10 unless another method is named. Our marks were set beforehand. A value's is in brackets, and changes between compositions or stresses have to be within 50% of their size, with 80% going the right way.", "The lattice constant a, against AlScN and GaScN films: 0.8% off on 13 values (mark 1%); the changes are 31% off; 9 of 9 go the right way. This met our marks.", "The ratio c/a, against AlScN, AlBN, GaScN and ZnMgO films: 0.9% off on 20 values (mark 1.5%); the changes are 33% off; 12 of 12 go the right way. This met our marks.", "The HSE06 gap, against AlScN, AlBN, AlYN and ZnMgO films: 12% off on 13 values (mark 10%); the changes are 39% off; 7 of 8 go the right way. This missed our marks.", "The dopant's share past which rock salt is lower than wurtzite, against where it first appears in films: 33% off on 4 values (mark 25%). This missed our marks. It's 49% against 35 to 40% in AlScN, 37% against 58% in ZnMgO, and 19% against 30% in AlCrN.", "Other dopants weren't checked, nor the effects of vacancies or strain.", "VASP's r²SCAN+rVV10 differs by 1% on 7 energies (of 339 meV per formula unit on average).", "In undoped crystals, on 33 energies (of 350 meV per formula unit on average), the differences from the RPA are 3% for r²SCAN+rVV10, 5% for r²SCAN, 9% for PBEsol, 6% for LDA and 4% for HSE06.", "A doped cell's stress-free phases are searched twice, the second time harder. So a lower form may remain.", "Another quasi-random arrangement of the dopants changed 36 energies between phases by 5% on average, and 27 meV per formula unit at most."], "energy_over_the_wurtzite_phase_meV_per_formula_unit": {"layered hexagonal (held flat)": {"r²SCAN+rVV10": 286.1, "r²SCAN": 261.5, "PBEsol": 290.5, "LDA": 326.2, "HSE06": 255.2, "methods_agree_on_the_sign": "yes"}, "zinc blende": {"r²SCAN+rVV10": 12.7, "r²SCAN": 13.3, "PBEsol": 12.1, "LDA": 10.9, "HSE06": 15.2, "methods_agree_on_the_sign": "yes"}}, "lowest_of_these": {"r²SCAN+rVV10": "wurtzite", "r²SCAN": "wurtzite", "PBEsol": "wurtzite", "LDA": "wurtzite", "HSE06": "wurtzite"}, "changes": {"from": "BeO, stress-free", "the layered hexagonal (held flat) phase's energy over the wurtzite phase's, in meV per formula unit": {"r²SCAN+rVV10": -4.5, "r²SCAN": -3.5, "PBEsol": -7.0, "LDA": -8.9, "HSE06": -4.2, "methods_agree_on_the_sign": "yes"}, "the zinc blende phase's energy over the wurtzite phase's, in meV per formula unit": {"r²SCAN+rVV10": -0.9, "r²SCAN": -0.9, "PBEsol": -1.3, "LDA": -1.4, "HSE06": -0.6, "methods_agree_on_the_sign": "too close to tell"}, "the wurtzite phase's gap, in eV": {"r²SCAN+rVV10": -1.21, "r²SCAN": -1.21, "PBEsol": -1.07, "LDA": -1.19, "HSE06": -1.03, "methods_agree_on_the_sign": "yes"}, "the wurtzite phase's last filled and first empty levels, in eV": {"HSE06": [0.17, -0.85]}}, "phases": {"wurtzite": {"search": "PET-MAD relaxed 51 starts, of which 51 kept this phase, and r²SCAN+rVV10 refined 2.", "r²SCAN+rVV10": {"a_A": 2.71, "c_A": 4.403, "c_over_a": 1.624, "mean_u": 0.3775, "least_and_most_buckling_of_a_column_A": [0.42, 0.57], "volume_per_cation_site_A3": 14.01, "by_element": {"Be": {"coordination": 4.0, "bond_A": 1.648, "bader_charge_e": 1.76}, "Zn": {"coordination": 4.0, "bond_A": 1.884, "bader_charge_e": 1.29}, "O": {"coordination": 3.9, "bond_A": 1.651, "bader_charge_e": -1.74}}}, "r²SCAN": {"a_A": 2.715, "c_A": 4.409}, "PBEsol": {"a_A": 2.715, "c_A": 4.41}, "LDA": {"a_A": 2.688, "c_A": 4.367}, "gap_eV": {"r²SCAN+rVV10": 7.34, "r²SCAN": 7.35, "PBEsol": 6.45, "LDA": 6.75, "HSE06": 8.59}}, "layered hexagonal (held flat)": {"r²SCAN+rVV10": {"a_A": 2.711, "c_A": 5.161, "c_over_a": 1.904, "mean_u": 0.5, "least_and_most_buckling_of_a_column_A": [0.0, 0.0], "volume_per_cation_site_A3": 16.43, "by_element": {"Be": {"coordination": 3.0, "bond_A": 1.555, "bader_charge_e": 1.76}, "Zn": {"coordination": 3.0, "bond_A": 1.822, "bader_charge_e": 1.3}, "O": {"coordination": 2.9, "bond_A": 1.557, "bader_charge_e": -1.74}}}, "r²SCAN": {"a_A": 2.707, "c_A": 5.379}, "PBEsol": {"a_A": 2.725, "c_A": 5.038}, "LDA": {"a_A": 2.712, "c_A": 4.771}, "gap_eV": {"r²SCAN+rVV10": 6.19, "r²SCAN": 5.94, "PBEsol": 5.48, "LDA": 5.87, "HSE06": 7.39}, "last_filled_and_first_empty_levels'_shifts_from_the_wurtzite_phase_eV": {"HSE06": [-0.2, -1.4]}}, "rock salt": {"search": "PET-MAD relaxed 27 starts, of which 0 kept this phase, and r²SCAN+rVV10 refined 2.", "not_found": "In r²SCAN+rVV10 it distorted past our own limit of 0.40 Å rms. It ended 1.16 Å rms from that lattice's sites. That end lies at +624.3 meV per formula unit from the wurtzite phase."}, "zinc blende": {"search": "PET-MAD relaxed 51 starts, of which 51 kept this phase, and r²SCAN+rVV10 refined 2.", "r²SCAN+rVV10": {"a_A": 3.824, "volume_per_cation_site_A3": 13.98, "by_element": {"Be": {"coordination": 4.0, "bond_A": 1.647, "bader_charge_e": 1.75}, "Zn": {"coordination": 4.0, "bond_A": 1.881, "bader_charge_e": 1.28}, "O": {"coordination": 3.9, "bond_A": 1.65, "bader_charge_e": -1.74}}}, "r²SCAN": {"a_A": 3.83}, "PBEsol": {"a_A": 3.83}, "LDA": {"a_A": 3.792}, "gap_eV": {"r²SCAN+rVV10": 7.25, "r²SCAN": 7.26, "PBEsol": 6.36, "LDA": 6.53, "HSE06": 8.47}, "last_filled_and_first_empty_levels'_shifts_from_the_wurtzite_phase_eV": {"HSE06": [-0.03, -0.14]}}}, "r²SCAN+rVV10_structure_of_the_wurtzite_phase": {"cell_A": [[8.131, 0.0, 0.0], [0.0, 9.389, 0.0], [0.0, 0.0, 8.806]], "fractional_positions": {"Be": "0.9997 0.0016 0.9999; 0.1653 0.2519 0.9998; 0.0018 0.1674 0.2494; 0.1656 0.4188 0.2491; 0.9964 0.9985 0.4992; 0.1651 0.2569 0.4990; 0.0008 0.1666 0.7487; 0.1665 0.4174 0.7492; 0.9997 0.4997 0.9989; 0.1662 0.7481 0.0002; 0.0031 0.6673 0.2489; 0.1618 0.9146 0.2456; 0.9976 0.4997 0.4994; 0.1619 0.7461 0.4990; 0.0009 0.6659 0.7503; 0.1648 0.9156 0.7566; 0.3325 0.0012 0.0019; 0.5003 0.2501 0.0000; 0.3312 0.1725 0.2462; 0.4994 0.4116 0.2487; 0.5014 0.2557 0.4989; 0.3328 0.1690 0.7563; 0.4988 0.4158 0.7503; 0.3331 0.4998 0.9990; 0.4956 0.7511 0.9965; 0.3290 0.6678 0.2489; 0.4999 0.9181 0.2453; 0.3337 0.5016 0.4989; 0.5029 0.7470 0.5067; 0.3320 0.6665 0.7497; 0.5014 0.9173 0.7573; 0.6681 0.0009 0.9998; 0.8343 0.2487 0.9990; 0.6668 0.1654 0.2488; 0.8346 0.4101 0.2486; 0.6710 0.9977 0.4987; 0.8334 0.2484 0.4993; 0.6663 0.1664 0.7489; 0.8347 0.4147 0.7505; 0.6671 0.4944 0.9959; 0.8381 0.7528 0.9962; 0.8382 0.9210 0.2488; 0.6688 0.4968 0.5075; 0.8356 0.7503 0.5070; 0.6673 0.6662 0.7525; 0.8339 0.9181 0.7503", "Zn": "0.3334 0.0012 0.4993; 0.6671 0.6657 0.2513", "O": "0.0014 0.0044 0.1866; 0.1645 0.2537 0.1868; 0.0015 0.1665 0.4386; 0.1642 0.4215 0.4378; 0.0014 0.9999 0.6884; 0.1672 0.2508 0.6883; 0.0008 0.1669 0.9368; 0.1664 0.4174 0.9377; 0.9980 0.5002 0.1876; 0.1662 0.7476 0.1870; 0.9962 0.6637 0.4387; 0.1450 0.9049 0.4299; 0.9995 0.4996 0.6881; 0.1663 0.7505 0.6881; 0.0011 0.6653 0.9366; 0.1649 0.9153 0.9435; 0.3305 0.0036 0.1931; 0.4998 0.2472 0.1868; 0.3328 0.1910 0.4305; 0.5031 0.4207 0.4386; 0.3327 0.0006 0.7135; 0.4991 0.2495 0.6882; 0.3324 0.1690 0.9428; 0.4980 0.4156 0.9368; 0.3342 0.4999 0.1883; 0.4782 0.7594 0.1788; 0.3340 0.6681 0.4389; 0.5217 0.9036 0.4301; 0.3333 0.5003 0.6874; 0.4987 0.7515 0.6940; 0.3315 0.6655 0.9361; 0.5015 0.9182 0.9421; 0.6684 0.9998 0.1867; 0.8355 0.2458 0.1880; 0.6655 0.1657 0.4379; 0.8327 0.4143 0.4386; 0.6659 0.9997 0.6882; 0.8335 0.2487 0.6875; 0.6667 0.1671 0.9376; 0.8355 0.4145 0.9369; 0.6673 0.4767 0.1797; 0.8549 0.7620 0.1803; 0.6700 0.6629 0.4654; 0.8338 0.9160 0.4388; 0.6671 0.4972 0.6944; 0.8354 0.7511 0.6938; 0.6672 0.6661 0.9427; 0.8339 0.9191 0.9365"}}, "run_times": ["one phase's search with PET-MAD, and its r²SCAN+rVV10 relaxations in our DFT code, 6 runs (96 atoms): 67 to 829 s each on 8 vCPUs (AMD EPYC 9755, Intel Xeon).", "one route's r²SCAN+rVV10 relaxations and elastic bands in our DFT code, with starts and steps from PET-MAD (96 atoms): 744 s on 8 vCPUs (AMD EPYC 9755).", "r²SCAN+rVV10 single points in our DFT code, with a search for lower electronic states and Bader charges (96 atoms): 255 s on 8 vCPUs (AMD EPYC 9755).", "the phases, bands and saddle relaxed again in r²SCAN, in our DFT code, with steps from PET-MAD (96 atoms): 427 s on 8 vCPUs (AMD EPYC 9755).", "r²SCAN single points in our DFT code, with a search for lower electronic states (96 atoms): 46 s on 8 vCPUs (AMD EPYC 9755).", "the phases, bands and saddle relaxed again in PBEsol, in our DFT code, with steps from PET-MAD (96 atoms): 523 s on 8 vCPUs (AMD EPYC 9755).", "PBEsol single points in our DFT code, with a search for lower electronic states (96 atoms): 34 s on 8 vCPUs (AMD EPYC 9755).", "the phases, bands and saddle relaxed again in LDA, in our DFT code, with steps from PET-MAD (96 atoms): 364 s on 8 vCPUs (AMD EPYC 9755).", "LDA single points in our DFT code, with a search for lower electronic states (96 atoms): 28 s on 8 vCPUs (AMD EPYC 9755).", "HSE06 single points in our DFT code, with a search for lower electronic states (96 atoms): 22 s on one H100."]}